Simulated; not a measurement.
{"formula": "Au3Zn7", "space_group": "C2/m", "property": "orbital make-up of the electronic states", "method": {"name": "r²SCAN, with Löwdin's projections of the states", "program": "our DFT code", "known_error": "In our tests on 61 crystals, our DFT code and VASP agreed within 0.05 eV on a centre and 1 point on a share nine times in ten, but another choice of orbitals often changes a share by 10 to 60% of itself, and typically moves a centre by 0.1 eV, or by 0.3 for an early metal's d and 0.7 for a metal's p."}, "notes": ["Our DFT code projects the states on free atoms' orbitals, made orthogonal by Löwdin's method, and our own script averages over energy, so counts and shares are approximate.", "A shell's centre is the mean energy of the middle 80% of its filled states, over all its element's atoms, and its marks are the means around their 10% and 90% points. Its count includes its share of the bonds, so a formally empty shell has one too.", "In our tests against measurement (in arXiv:1505.05245 and arXiv:2007.11150), r²SCAN put the d states of Zn and Cd 1.6 to 3.2 eV too high.", "Energies are from the Fermi level, and states are counted down to −12 eV, or −17 for Zn 3d. A shell may have gaps between its marks, so its centre is a mean and needn't be a level. Weight in a distant band can pull a mark far out, and the centre too.", "Densities of states are of both spins, and are converged to about 5%, except beside narrow peaks and in dips. Those at the Fermi level are averaged over about 0.1 eV, so beside a steep edge they take in its tail.", "These states are calculated without spin–orbit coupling, which would split Au 5d."], "caution": "Some of these results are doubtful; see the notes after them.", "values": {"filled_shells": {"Au 5d": {"electrons_per_atom": 9.8, "centre_eV": -5.5, "lower_mark_eV": -7.6, "upper_mark_eV": -4.1}, "Zn 3d": {"electrons_per_atom": 10.0, "centre_eV": -8.05, "lower_mark_eV": -8.6, "upper_mark_eV": -7.2}}, "states_at_the_fermi_level_per_eV_per_atom": 0.23, "mean_states_per_eV_per_atom_in_ranges_from_the_fermi_level": {"−1.5 to 0 eV": 0.24, "−0.3 to 0 eV": 0.24, "0 to 0.3 eV": 0.24, "0 to 1.5 eV": 0.28}, "shares_at_the_fermi_level_percent": {"Au 5d": 7, "Zn 3d": 2, "the rest": 92}, "states_at_the_fermi_level_per_eV_per_atom_of_its_element": {"Au 5d": 0.051, "Zn 3d": 0.006}}, "structure": {"cell": {"a": 14.173, "b": 3.933, "c": 5.543, "beta": 103.52}, "sites": [["Au", "2a", 0, 0, 0], ["Au", "4i", 0.1968, 0, 0.6241], ["Zn", "2c", 0, 0, 0.5], ["Zn", "4i", 0.1989, 0, 0.1083], ["Zn", "4i", 0.3979, 0, 0.6948], ["Zn", "4i", 0.4036, 0, 0.2024]], "relaxed_in": "r²SCAN", "starting_structure": "a calculated one from the Alexandria database"}, "ground_state": {"method": "r²SCAN", "program": "our DFT code", "energy_above_hull_meV_per_atom": 42, "magnetic_order": "none"}, "notes_on_the_results": {"notes": ["Within 1.5 eV of the Fermi level the density of states, per eV and atom and averaged over about 0.1 eV, is highest (0.31) at the upper end of that range. Within 1.5 eV of the Fermi level it is lowest (0.23) at −0.30 eV.", "The rest of the states lies in shells that aren't named, such as most elements' outer s, or in no orbital, as between the atoms. At the Fermi level it is so large that the named shells are a poor description. Most metals' empty p shells aren't projected on, so their neighbours' counts and shares take in part of that weight."]}, "run_times": {"this_property": ["Our DFT code, r²SCAN single point with density of states (10 atoms, 567 k-points, 3,468-point k-mesh for the density of states): 44 s on 16 vCPUs (AMD EPYC)."]}}